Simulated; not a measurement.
{"formula": "ScNiPdAl", "space_group": "F-43m", "property": "optical response and colour of a metal", "method": {"name": "r²SCAN", "program": "dft", "known_error": "In our tests on 21 metals, its reflectance near 633 nm missed the measured one by 4 percentage points in the median, but by 19 to 28 in copper, TiN and AuAl₂, and in an earlier test by 38 in VN."}, "notes": ["The spectrum is that of independent particles, without local fields or spin–orbit coupling. The free electrons' damping isn't calculated, but taken as 0.1 eV. The transitions between bands are smeared by 0.1 eV, and their lifetimes, which would smooth peaks and dips, are left out.", "A reflectance is a flat surface's at normal incidence, and the colour is that of its mirror reflection in daylight. They and ε are means over polarisations. The film is free-standing and has that mean ε, and the sunlight is AM1.5G. The sphere is far smaller than the wavelength, and a value for a range is a mean over photon energy. The dip is the lowest clear local minimum from 390 to 750 nm, and its place is only rough.", "The lowest plasmon is taken as the first energy at which ε₁ rises through zero with an ε₂ under 2, or under 5 if that zero is sharp. The strongest peak of energy loss can lie far higher."], "values": {"unscreened_plasma_energy_of_free_electrons_eV": 5.62, "lowest_plasmon_eV": 5.58, "interband_onset_eV": null, "reflectance_percent": {"450 nm": 44, "550 nm": 37, "633 nm": 47, "650 nm": 50}, "permittivity_at_633_nm": {"ε1": -2.7, "ε2": 8.2}, "dip_in_reflectance": {"wavelength_nm": 540, "reflectance_percent": 37}, "interband_ε2": {"0.5 eV": 31, "0.75 eV": 27, "1 eV": 33, "1.25 eV": 26, "1.5 eV": 10, "2 eV": 7.8, "3 eV": 9.5, "5 eV": 9.2}, "plasmonic_quality_−ε1/ε2_at_633_nm": 0.33, "colour_CIELAB": {"L*": 69, "a*": 8, "b*": -4, "C*": 9}, "sunlight_absorbed_by_an_opaque_piece_percent": 39, "daylight_through_a_10_nm_film_percent": 44, "absorption_of_a_small_sphere_in_water_um2_per_um3": {"400 to 700 nm": 23, "700 to 1350 nm": 6.1}, "mean_interband_ε2_from_800_to_2500_nm": 26}, "structure": {"cell": {"a": 6.19}, "sites": [["Sc", "4a", 0, 0, 0], ["Ni", "4c", 0.25, 0.25, 0.25], ["Pd", "4d", 0.75, 0.75, 0.75], ["Al", "4b", 0.5, 0.5, 0.5]], "relaxed_in": "r²SCAN", "starting_structure": "a calculated one from the Open Quantum Materials Database"}, "ground_state": {"method": "r²SCAN", "program": "dft", "energy_above_hull_meV_per_atom": 30, "magnetic_order": "none"}, "notes_on_the_results": {"notes": ["The mean ε₁ first rises through zero at 2.15 eV, but with an ε₂ of 8.2 that is too damped to count as a plasmon. The lowest zero that is sharp, or has little loss, is the plasmon at 5.58 eV.", "Up to 8 eV, the mean ε₂ of the transitions between bands has local peaks of 40 at 1.1 eV, 12 at 2.6 eV, 13 at 4.6 eV and 8.9 at 6.3 eV. It is already over 1 at 0.3 eV, the lowest energy that is looked at, so no onset is given. A clear window, in which it stays under 1 just above the plasmon, is looked for only where the plasmon lies under 5 eV.", "Between 0.5 and 5 eV, a small sphere of it in water absorbs with its most prominent peak at 1.98 eV, where its cross-section for each volume is 26 μm² per μm³ and ε is −2.4 + 8.2i. By 5 eV that cross-section has risen further, to 57. The sphere's plasmon needs ε₁ near −3.5 and a small ε₂."]}, "run_times": {"this_property": ["r²SCAN single point with independent-particle optics (4 atoms, 1,024 k-points, 60 bands, k·p interpolation between the k-points): 22 s on 4 vCPUs (AMD EPYC)."]}}